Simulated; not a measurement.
{"formula": "Tl3Mn2Cl2F5", "space_group": "I4/mmm", "property": "magnetocrystalline anisotropy and orbital moments", "method": {"name": "r²SCAN with spin–orbit coupling, in the projected form, by second variation", "program": "dft", "known_error": "On insulators with first-row d³ or high-spin d⁵ ions in our tests, it missed the measured anisotropy by up to 0.35 meV per magnetic atom. On eight of those in the DFT code, second variation missed by up to 0.13 meV, which was half of that crystal's measured value, and gave the wrong sign for one with a tiny anisotropy. r²SCAN has no unique form for spins that can tilt. On 60 random magnets with small cells, in the DFT code but with older PAW data and coarser k-meshes, the spin–orbit part in its multicollinear form, which we trust less, differed from the projected form's by a median of 21%, and had the other sign for 6. In the projected form, second variation came within 10% of self-consistent runs for 56 of the 58 of those that had both."}, "notes": ["Spin–orbit coupling is added to the collinear state by second variation. In r²SCAN the spin moments within atomic spheres are Mn ±4.18 μB. This calculation leaves out the U, so its moments and gap differ from the ground state's. Without spin–orbit coupling, and on a rough k-mesh, the gap is about 3.2 eV.", "The anisotropy is for 0 K, and includes the dipolar energy. We haven't tested the orbital moments against measurements.", "The remaining notes are on the crystal's structure and ground state.", "In our tests on five chlorides and bromides, the gap in r²SCAN with a U was up to 1.5 eV too narrow. We have tested no fluoride, whose gap may be several eV too narrow.", "With spin–orbit coupling a gap in r²SCAN+U+rVV10 is usually too narrow, so it needn't be nearer the real one than the gap without.", "r²SCAN+U+rVV10 can choose the wrong magnetic order, or give one to a crystal that really has none."], "caution": "Some of these results are doubtful; see the notes after them.", "values": {"anisotropy_constant_MJ_per_m3": 0.014, "anisotropy_energy_meV_per_magnetic_atom": 0.01, "easy_axis": "c", "hard_axis": "[1 −1 0]", "direction_is_clear_of_the_known_error": false, "orbital_moments_μB": {"spins along c": {"Mn": 0.002}, "spins along [110]": {"Mn": 0.002}}}, "structure": {"cell": {"a": 4.31, "c": 23.944}, "sites": [["Tl", "2a", 0, 0, 0], ["Tl", "4e", 0, 0, 0.1712], ["Mn", "4e", 0, 0, 0.4133], ["Cl", "4e", 0, 0, 0.3062], ["F", "2b", 0, 0, 0.5], ["F", "8g", 0, 0.5, 0.0846]], "relaxed_in": "r²SCAN+U+rVV10 (U = 1.7 eV on Mn)", "starting_structure": "a calculated one from the Alexandria database"}, "ground_state": {"method": "r²SCAN+U+rVV10", "program": "dft", "energy_above_hull_meV_per_atom": 17, "magnetic_order": "antiferromagnetic"}, "notes_on_the_results": {"notes": ["In the calculated order, spins are opposed in all of the Mn–Mn pairs at 4.15 Å and in all at 4.31 Å. The real crystal's pattern can be another.", "The easiest direction comes out as c. Spins along [110] cost 0.0101 meV per magnetic atom more, and along [1 −1 0], the hardest, 0.0112. The barrier between the first two is K = 0.0145 MJ/m³. K is less than semilocal functionals usually miss by in an insulator, so which direction is easier isn't settled. The order has less symmetry than the crystal, and this is for the domain whose spins are reversed by the shortest step along [1 −1 1] and kept by that along [111].", "In meV per magnetic atom, the energy along [110] less that along c is made of +0.0004 from spin–orbit coupling in second variation and +0.0097 from the dipolar fields between the atoms (without a sample's shape). Half the change in each element's spin–orbit energy is Tl +0.0149, Mn −0.0040, Cl −0.0161, F +0.0056. That splits what two elements cause together equally between them, and would add up to the first part if second order were exact.", "Orbital moments are means over a site's atoms, projected on orthogonalised (Löwdin) atomic orbitals, in second variation, and positive where parallel to the atom's spin.", "The elements' parts nearly cancel, so second variation may be far off a self-consistent result.", "The dipolar part is summed over the spin density of the run without spin–orbit coupling. It leaves out each atom's field on itself, taking an atom to be all the points that lie nearest to it. With touching spheres as the atoms, it would be +0.0146 meV per magnetic atom, in place of +0.0097.", "In its projected form, r²SCAN sees the spin density only along the direction that is being tested, so a tilt of the spins away from that direction has no exchange field.", "The finest k-mesh has 288 points, with a smearing of 0.05 eV. The directions are compared by their free energies at that smearing. The PAW data and the cutoff, of 627 eV, are the defaults of the DFT code."]}, "run_times": {"this_property": ["r²SCAN single point (24 atoms, 36 k-points, spin-polarised): 12 s on 8 vCPUs (Intel Xeon).", "NumPy and SciPy, dipolar sum over the spin density: 9 s on 8 vCPUs (Intel Xeon).", "r²SCAN single point with force-theorem magnetic anisotropy, continued from the converged state, 2 runs (24 atoms, 36 k-points, spin-polarised): 43 s and 2.1 min (288-point k-mesh for the non-self-consistent bands) on 8 vCPUs (Intel Xeon).", "Together these used 25 vCPU-minutes."]}}